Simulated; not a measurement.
{"formula": "Li2CaPuCl8", "space_group": "P-1", "property": "Bader charges", "method": {"name": "r²SCAN+U (U = 1 eV on Pu), with Bader's analysis of the density", "program": "our DFT code", "known_error": "In our tests on over 100 crystals, our DFT code's and VASP's mean charges of an element differed by 0.01 e in the median, and by about 0.3 e at most, in perchlorates, where our DFT code's match a calculation with all the electrons."}, "notes": ["Sites are numbered by element in the order of the structure's list, and are given only where an element's atoms differ by 0.05 e or more.", "A Bader charge is not an oxidation state: in a salt it's usually smaller, and in an alloy it also counts how the atoms share the space.", "Our own script averages the atoms' charges, and gives any maximum of the density on a bond between two like atoms of a non-metal or metalloid to those atoms.", "The values leave out spin–orbit coupling.", "The remaining notes are on the crystal's structure and ground state.", "r²SCAN+U can choose the wrong magnetic order, or give one to a crystal that really has none."], "caution": "The crystal's structure or ground state is in some doubt; see the notes after the results.", "values": {"mean_charges_e": {"Li": 0.9, "Ca": 1.62, "Pu": 2.31, "Cl": -0.72}, "charges_of_unlike_sites_e": {"Cl1": -0.65, "Cl2": -0.72, "Cl3": -0.64, "Cl4": -0.85}, "mean_basin_volumes_Å3": {"Li": 3.7, "Ca": 13.5, "Pu": 18.1, "Cl": 35.7}}, "structure": {"cell": {"a": 6.449, "b": 6.575, "c": 8.277, "alpha": 73.87, "beta": 88.92, "gamma": 78.28}, "sites": [["Li", "2i", 0.4523, 0.3624, 0.173], ["Ca", "1a", 0, 0, 0], ["Pu", "1b", 0, 0, 0.5], ["Cl", "2i", 0.1191, 0.2192, 0.6865], ["Cl", "2i", 0.112, 0.2397, 0.2064], ["Cl", "2i", 0.3688, 0.7492, 0.5586], ["Cl", "2i", 0.383, 0.7375, 0.0545]], "relaxed_in": "r²SCAN+U (U = 1 eV on Pu)", "starting_structure": "a calculated one from the Alexandria database"}, "ground_state": {"method": "r²SCAN+U", "program": "our DFT code", "energy_above_hull_meV_per_atom": 25, "magnetic_order": "ferromagnetic", "kind_of_order_is_decided_in_this_method": false}, "notes_on_the_results": {"notes": ["The remaining notes are on the crystal's structure and ground state.", "The ground state's moments on plutonium are the spins alone, without the orbital moments that spin–orbit coupling brings. The real moments on plutonium, and their order, may be quite different, or they may vanish.", "The magnetic order is undecided, since the lowest states are too close to rank with confidence."]}, "run_times": {"this_property": ["Our DFT code, r²SCAN+U single point with Bader charges (12 atoms, 144 k-points, spin-polarised): 57 s on 16 vCPUs (Intel Xeon)."]}}